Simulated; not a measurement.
{"formula": "YNiAl2", "space_group": "Cmcm", "property": "relaxed structure and ground state", "method": {"name": "BEEF-vdW", "program": "VASP 6.6.1", "in_general": "The crystal is relaxed with density functional theory in VASP, a plane-wave PAW code, using BEEF-vdW, a nonlocal van der Waals functional that was trained on molecules, solids and surfaces, with spin. DFT starts from a learned potential's guess (PET-MAD or PET-OMat) where that lies near the starting structure, and from the starting structure too where the guess goes far. A few collinear magnetic orders are tried wherever a moment survives, and the relaxation keeps the starting symmetry unless such an order lowers it. All this is at 0 K, for perfectly ordered crystals, without zero-point energy, spin–orbit coupling or a Hubbard U. VASP gives the energies, forces and stresses, and our own optimiser moves the atoms and the cell, with the stress corrected for the finite cutoff."}, "structure": {"cell": {"a": 4.076, "b": 10.257, "c": 6.872}, "sites": [["Y", "4c", 0, 0.0623, 0.25], ["Ni", "4c", 0, 0.7843, 0.25], ["Al", "8f", 0, 0.3442, 0.0548]], "relaxed_in": "BEEF-vdW", "starting_structure": "a calculated one from the Materials Project", "before_relaxation": {"space_group": "Cmcm", "cell": {"a": 4.018, "b": 10.292, "c": 6.85}, "sites": [["Y", "4c", 0, 0.0592, 0.25], ["Ni", "4c", 0, 0.7838, 0.25], ["Al", "8f", 0, 0.3381, 0.0557]]}}, "values": {"volume_Å3_per_atom": 17.96, "density_g_per_cm3": 4.66, "formation_energy_eV_per_atom": -0.648, "band_gap_eV": 0.0, "magnetic_order": "none"}, "notes_on_the_results": {"notes": ["Relaxed YNiAl₂: space group Cmcm, 8 atoms in the primitive cell, 17.96 Å³ per atom, 4.66 g/cm³", "Neighbours: Y has 3 Ni (1 at 2.85 and 2 at 3.06 Å), 10 Al (4 at 3.08, 2 at 3.19 and 4 at 3.31 Å) and 2 Y at 3.67 Å. Ni has 6 Al (2 at 2.47 and 4 at 2.52 Å) and 3 Y (1 at 2.85 and 2 at 3.06 Å). Al has 3 Ni (1 at 2.47 and 2 at 2.52 Å), 3 Al (1 at 2.68 and 2 at 2.91 Å) and 5 Y (2 at 3.08, 1 at 3.19 and 2 at 3.31 Å) [1 more Al at 3.28 Å].", "Formation energy: −0.648 eV per atom, from hcp Y (space group P6_3/mmc), ferromagnetic fcc Ni (space group Fm-3m) and fcc Al (space group Fm-3m).", "Magnetism: no moments. No lower state came from starting with parallel spins.", "Band gap (BEEF-vdW): none, so it is a metal. The density of states at the Fermi level, averaged over about 0.1 eV, is 0.44 per eV per atom."]}, "run_times": {"this_calculation": ["VASP, BEEF-vdW single point, 4 runs (8 atoms): from 42 s (45 k-points, spin-polarised, light settings) to 76 s (162 k-points, spin-polarised, light settings) on 16 vCPUs, summing to 4.3 min.", "The learned potential PET-OMat, finite-difference Hessian to precondition DFT's relaxation (8 atoms): 9 s on 4 vCPUs (AMD EPYC).", "VASP, BEEF-vdW relaxation (8 atoms, 120 k-points, 5 steps): 4.2 min on 16 vCPUs (AMD EPYC).", "VASP, BEEF-vdW single point with band energies (8 atoms, 288 k-points, bands at 166 k-points): 2.7 min on 16 vCPUs (AMD EPYC).", "Together these used 3.0 vCPU-hours."]}}